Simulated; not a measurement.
{"formula": "SrCoAl6", "space_group": "P4/mmm", "property": "Bader charges", "method": {"name": "r²SCAN, with Bader's analysis of the density", "program": "our DFT code", "known_error": "In our tests on over 100 crystals, our DFT code's and VASP's mean charges of an element differed by 0.01 e in the median, and by about 0.3 e at most, in perchlorates, where our DFT code's match a calculation with all the electrons."}, "notes": ["Sites are numbered by element in the order of the structure's list, and are given only where an element's atoms differ by 0.05 e or more.", "A Bader charge is not an oxidation state: in a salt it's usually smaller, and in an alloy it also counts how the atoms share the space.", "Our own script averages the atoms' charges, and gives any maximum of the density on a bond between two like atoms of a non-metal or metalloid to those atoms.", "Electrons between the atoms, as in an electride, count as an atom's unless the density has a maximum there.", "The remaining notes are on the crystal's structure and ground state.", "r²SCAN puts the magnetic metals Cr, Fe and Co too low in energy beside many of their compounds, so one that has been made can seem unstable, most of all where that element is among its competing phases."], "values": {"mean_charges_e": {"Sr": 1.26, "Co": -3.34, "Al": 0.35}, "charges_of_unlike_sites_e": {"Al1": -1.04, "Al2": 1.04}, "mean_basin_volumes_Å3": {"Sr": 18.9, "Co": 29.2, "Al": 17.2}}, "structure": {"cell": {"a": 4.204, "c": 8.56}, "sites": [["Sr", "1a", 0, 0, 0], ["Co", "1b", 0, 0, 0.5], ["Al", "2h", 0.5, 0.5, 0.151], ["Al", "4i", 0, 0.5, 0.3474]], "relaxed_in": "r²SCAN", "starting_structure": "a guess, made by putting other elements into a known structure and scaling its cell"}, "ground_state": {"method": "r²SCAN", "program": "our DFT code", "energy_above_hull_meV_per_atom": 129, "magnetic_order": "none"}, "run_times": {"this_property": ["Our DFT code, r²SCAN single point with Bader charges (8 atoms, 576 k-points): 21 s on 4 vCPUs (AMD EPYC)."]}}